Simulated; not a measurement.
{"formula": "ThCu4Au", "space_group": "F-43m", "property": "plasma frequency and Fermi velocity", "method": {"name": "r²SCAN", "program": "The DFT code and BoltzTraP2 26.3.1", "known_error": "In our tests on 28 metals, its plasma frequencies missed the measured ones by 13% in the median and were mostly too high, most of all in the magnets Fe and FeSn, at 1.7 and 2.6 times the measured."}, "notes": ["BoltzTraP2 interpolated the bands from 511 irreducible k-points. The sums over the Fermi surface are at 300 K, without spin–orbit coupling. The plasma frequency is Drude's, unscreened. All electrons are taken to have one mean free path λ, which isn't calculated. Correlations that make electrons heavier are left out."], "values": {"plasma_frequency_eV": 4.17, "rms_fermi_velocity_1e5_m_per_s": 4.46, "resistivity_times_mean_free_path_1e-16_ohm_m2": 13.2}, "structure": {"cell": {"a": 7.21}, "sites": [["Th", "4a", 0, 0, 0], ["Cu", "16e", 0.6233, 0.6233, 0.6233], ["Au", "4c", 0.25, 0.25, 0.25]], "relaxed_in": "r²SCAN", "starting_structure": "a calculated one from the Alexandria database"}, "ground_state": {"method": "r²SCAN", "program": "dft", "energy_above_hull_meV_per_atom": 0, "magnetic_order": "none"}, "notes_on_the_results": {"notes": ["On their own k-mesh, these sums have 0.52 states per eV and atom at the Fermi level."]}, "run_times": {"this_property": ["r²SCAN single point with band energies, 6 runs (6 atoms, 8×8×8 k-mesh): from 18 s (bands at 35 k-points) to 51 s (bands at 320 k-points) on 4 vCPUs (Intel Xeon), summing to 3.5 min.", "r²SCAN single point with band energies (6 atoms, 8×8×8 k-mesh, bands at 511 k-points): 28 s on 16 vCPUs (Intel Xeon).", "BoltzTraP2, band interpolation and Boltzmann transport, 4 runs (6 atoms, 2 bands): from 4 s (35 irreducible k-points) to 11 s (511 irreducible k-points) on 4 vCPUs (AMD EPYC), summing to 25 s.", "Together these used 23 vCPU-minutes."]}}